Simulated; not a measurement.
{"formula": "BaGd2ZnO5", "space_group": "Pnma", "property": "Mössbauer parameters", "of": {"nucleus": "155Gd"}, "method": {"name": "r²SCAN", "program": "dft", "known_error": "In our tests its isomer shifts missed 17 measured ones by 0.02 mm/s on average, of a range of 0.7."}, "notes": ["The parameters are for atoms at rest. Velocities are for the γ ray of 86.5 keV. The coupling is eQVzz, for the ground level's tabulated quadrupole moment Q of +1270 mb (Stone, IAEA, INDC(NDS)-0833, 2021). A site's number counts its element's sites in the structure's order.", "The isomer shift is against a source in SmPd₃, from the density at the nucleus by a straight line that is fitted to the measured shifts of 17 sites. Thirteen of those sites are in closely related silicides, and none is in an oxide. In our tests on three metals, Vzz was 0.4 to 1.6 times the measured one.", "Spin–orbit coupling is left out, which can move the gradients at and beside Gd. In our tests it moved some heavy elements' by next to nothing, and Bi's in Bi₂Se₃ by over half.", "The gradients are those of the magnetic state, whose order, uneven filling of the orbitals or slight distortion can give a site a gradient or an asymmetry that the structure's symmetry forbids.", "The remaining notes are on the crystal's structure and ground state.", "The gap in r²SCAN is typically 20 to 30% too narrow, by our tests.", "r²SCAN can choose the wrong magnetic order, or give one to a crystal that really has none."], "caution": "The crystal's structure or ground state is in some doubt; see the notes after the results.", "structure": {"cell": {"a": 12.468, "b": 5.768, "c": 7.15}, "sites": [["Ba", "4c", 0.0998, 0.25, 0.0764], ["Gd", "4c", 0.2075, 0.25, 0.6189], ["Gd", "4c", 0.4254, 0.25, 0.8987], ["Zn", "4c", 0.3498, 0.25, 0.3087], ["O", "4c", 0.4006, 0.25, 0.5699], ["O", "8d", 0.0654, 0.5049, 0.668], ["O", "8d", 0.2248, 0.0035, 0.3551]], "relaxed_in": "r²SCAN", "starting_structure": "a measured one from the Crystallography Open Database"}, "values": {"sites": {"Gd1": {"isomer_shift_mm_per_s": 0.49, "quadrupole_coupling_mm_per_s": 1.87, "Vzz_1e21_V_per_m2": 4.26, "asymmetry": 0.22, "Vzz_axis": "along c"}, "Gd2": {"isomer_shift_mm_per_s": 0.52, "quadrupole_coupling_mm_per_s": -0.81, "Vzz_1e21_V_per_m2": -1.84, "asymmetry": 0.31, "Vzz_axis": "at 80° to its shortest bond (to O)"}}, "mean_isomer_shift_mm_per_s": 0.5}, "ground_state": {"method": "r²SCAN", "program": "dft", "energy_above_hull_meV_per_atom": 0, "magnetic_order": "antiferromagnetic", "kind_of_order_is_decided_in_this_method": false}, "notes_on_the_results": {"notes": ["No hyperfine field is given, since in our tests at Eu and Gd its contact part was 3 to 8 times the whole measured field.", "The remaining notes are on the crystal's structure and ground state.", "The magnetic order is undecided, since the lowest states are too close to rank with confidence."]}, "run_times": {"this_property": ["r²SCAN single point with electric field gradients (36 atoms, 80 k-points, spin-polarised): 2.8 min on 16 vCPUs (AMD EPYC)."]}}